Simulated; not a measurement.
{"formula": "Pt2S3", "space_group": "R-3m", "property": "Seebeck coefficient against doping and temperature", "of": {"carriers": "electrons"}, "method": {"name": "Boltzmann equation at a constant relaxation time, on r²SCAN's bands with spin–orbit coupling and without rVV10", "program": "The DFT code and BoltzTraP2 26.3.1", "known_error": "In our tests on six undoped semimetals at 300 K, it had the wrong sign in four, and missed the measured coefficients by 9 to 177 μV/K. In later tests with the DFT code on ScAs and WSi₂, whose bands overlap by over 1 eV, it had the right signs, and missed their small coefficients by up to 7 μV/K. Our only test on a doped crystal whose bands overlap by over 0.1 eV in r²SCAN was Cu₃SbSe₄, which is really a semiconductor, and there it missed measured coefficients by up to 340 μV/K. Our checks add no k-points between the lines that a note describes, so a value can occasionally be off by several times what they show, above all where many bands cross near an edge, as in a supercell."}, "notes": ["Each mass is that of one parabolic band with as many electrons and the same conductivity or Seebeck coefficient. Those are of the electrons alone, and count the undoped crystal's own among them. The Seebeck mass is null where no such band was found.", "While one sign of carrier conducts, the coefficient depends on how the relaxation time changes with energy, and not on its length. The second set of values has scattering in proportion to the density of states, which in doped crystals missed measurements by more, nearly always falling short, and sometimes had the wrong sign. Among undoped semimetals it had the measured sign in CoSi, NbP, NbAs, TaAs and ScAs, but on r²SCAN's bands not in Fe₂VAl.", "Doping only moves the Fermi level in the static crystal's bands, which is crude at 10²¹ per cm³. Phonon drag and polarons are left out, and whether the crystal can be so doped or so heated isn't calculated."], "caution": "Some of these results are doubtful; see the notes after them.", "values": {"net_doping_per_cm3": [1e+18, 1e+19, 1e+20, 1e+21], "seebeck_coefficient_microvolt_per_K": {"300 K": [9, 9, 9, 10], "600 K": [18, 18, 18, 19], "900 K": [25, 25, 25, 28]}, "seebeck_coefficient_with_scattering_by_density_of_states_microvolt_per_K": {"300 K": [7, 7, 7, 9], "600 K": [14, 14, 14, 18], "900 K": [19, 19, 20, 25]}, "seebeck_coefficient_by_axis_microvolt_per_K": {"a": {"300 K": [9, 9, 9, 10], "600 K": [18, 18, 18, 20], "900 K": [25, 26, 26, 29]}, "c": {"300 K": [null, null, null, null], "600 K": [null, null, null, null], "900 K": [null, null, null, null]}}, "conductivity_over_relaxation_time_1e18_per_ohm_m_s": {"300 K": [150, 150, 150, 130], "600 K": [150, 150, 150, 130], "900 K": [150, 150, 150, 130]}, "conductivity_over_relaxation_time_by_axis_1e18_per_ohm_m_s": {"a": {"300 K": [220, 220, 220, 200], "600 K": [220, 220, 220, 200], "900 K": [220, 220, 220, 200]}, "c": {"300 K": [null, null, null, null], "600 K": [null, null, null, null], "900 K": [null, null, null, null]}}, "undoped_seebeck_coefficient_microvolt_per_K": {"300 K": 9, "600 K": 18, "900 K": 25}, "undoped_seebeck_coefficient_with_scattering_by_density_of_states_microvolt_per_K": {"300 K": 7, "600 K": 14, "900 K": 19}, "undoped_seebeck_coefficient_by_axis_microvolt_per_K": {"a": {"300 K": 9, "600 K": 18, "900 K": 25}, "c": {"300 K": null, "600 K": null, "900 K": null}}, "undoped_conductivity_over_relaxation_time_1e18_per_ohm_m_s": {"300 K": 150, "600 K": 150, "900 K": 150}, "undoped_conductivity_over_relaxation_time_by_axis_1e18_per_ohm_m_s": {"a": {"300 K": 220, "600 K": 220, "900 K": 220}, "c": {"300 K": null, "600 K": null, "900 K": null}}, "undoped_carriers_of_each_sign_per_cm3": {"300 K": 4.7e+21, "600 K": 4.7e+21, "900 K": 4.7e+21}, "fermi_level_above_the_conduction_band_bottom_eV": {"300 K": [0.7, 0.7, 0.71, 0.79], "600 K": [0.7, 0.7, 0.71, 0.79], "900 K": [0.7, 0.71, 0.71, 0.79]}, "conductivity_mass_in_electron_masses": {"300 K": [2.2, 2.2, 2.3, 2.7], "600 K": [2.2, 2.2, 2.3, 2.7], "900 K": [2.3, 2.3, 2.3, 2.7]}, "seebeck_mass_in_electron_masses": {"300 K": [null, null, null, null], "600 K": [null, null, null, null], "900 K": [null, null, null, null]}, "overlap_of_these_bands_eV": 1.55}, "structure": {"cell": {"a": 3.574, "c": 48.754}, "sites": [["Pt", "6c", 0, 0, 0.0514], ["Pt", "6c", 0, 0, 0.149], ["S", "6c", 0, 0, 0.2569], ["S", "6c", 0, 0, 0.3599], ["S", "6c", 0, 0, 0.4611]], "relaxed_in": "r²SCAN+rVV10", "starting_structure": "a guess, made by putting other elements into another crystal's structure, and relaxing or resizing it with learned potentials"}, "ground_state": {"method": "r²SCAN+rVV10", "program": "dft", "energy_above_hull_meV_per_atom": 77, "magnetic_order": "none"}, "notes_on_the_results": {"notes": ["The undoped crystal's own electrons and holes change the coefficient by 10 μV/K or more up to 10²¹ per cm³ at 300 K, up to 10²¹ at 600 K and up to 10²¹ at 900 K, and the second set's often at heavier doping and lower temperature too. Those values, of which some even have their sign reversed, hang on the overlap, and on giving electrons and holes the same relaxation time. r²SCAN can close a real gap. HSE06 gives these bands no gap.", "The bands have an overlap of 1.55 eV, against an overlap of 1.66 eV without spin–orbit coupling. A narrow gap or an overlap can change much with the method, and these results with it.", "The sums count the calculated bands' states within 1.2 eV of the band edges, with BoltzTraP2's limit on the Fermi function's argument (fd._FD_XMAX) set to 60. For the second set, our script finds the mean squared velocity at each energy in bins of 0.005 meV, on up to eight randomly shifted k-meshes.", "BoltzTraP2 interpolated the bands from 2,319 k-points that symmetry leaves distinct, and misses further points in and around the overlap by about 2 meV. The crystal's lattice planes lie up to 16.3 Å apart, so each k-point near a band edge was put on a line of 16 across the zone, at right angles to those planes. As a check, the sums were repeated with lines of half as many, and with a Fourier series that is smoother from one line to the next, and on a coarser mesh of the interpolated bands, each time with other random shifts. That changes the given tables of Seebeck coefficients and conductivities by 4% or less, with a coefficient's size taken as at least 86 μV/K and at most 500. Any that it changes by over 5%, or doesn't give, is null, as is an axis's coefficient wherever its conductivity is. So is any mass or power factor that rests on one, or itself changes by over 10%, or whose best doping isn't settled.", "If the real crystal has a gap, even HSE06 may leave it too narrow or closed, since the structure was relaxed without one, which can move the bonds that set it.", "The undoped values hang on the overlap, and the coefficient above all on the assumption that electrons and holes have the same relaxation time.", "The values without an axis are for grains of all orientations side by side. It can conduct under 5% as well along c as it does at best, so the coefficient there is of little use, and a few carriers of the other sign can set it.", "No doping that was calculated gives the coefficient the carriers' own sign, so they have no power factor.", "The remaining notes are on the crystal's structure and ground state.", "The crystal's relaxation began in space group C2/m with 10 atoms in the primitive cell, and ended within 0.03 Å of the higher symmetry of space group R-3m."]}, "run_times": {"this_property": ["r²SCAN single point (10 atoms, 64 k-points): 7 s on 4 vCPUs (AMD EPYC).", "r²SCAN single point (10 atoms, 576 k-points): 10 s on 16 vCPUs (AMD EPYC).", "r²SCAN single point with band energies (10 atoms, 288 k-points, bands at 327 k-points): 15 s on 16 vCPUs (AMD EPYC).", "r²SCAN+SOC single point with band energies, 4 runs (10 atoms, 384 k-points): from 17 s (bands at 16 k-points) to 65 s (bands at 294 k-points) on 16 vCPUs (AMD EPYC), summing to 2.6 min.", "r²SCAN+SOC single point with band energies, 7 runs (10 atoms, 384 k-points): from 72 s (bands at 245 k-points) to 1.9 min (bands at 244 k-points) on 16 vCPUs (Intel Xeon), summing to 11 min.", "BoltzTraP2, band interpolation and Boltzmann transport, 3 runs (10 atoms, 15 bands, 2,319 irreducible k-points): 3.0 to 4.1 min each on 16 vCPUs (AMD EPYC), summing to 11 min.", "BoltzTraP2, band interpolation and Boltzmann transport (10 atoms, 15 bands, 1,227 irreducible k-points): 2.4 min on 4 vCPUs (Intel Xeon).", "Together these used 6.8 vCPU-hours."]}}